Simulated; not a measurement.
{"formula": "Ag3NbI2F6", "space_group": "C2/m", "property": "spin–orbit splittings at the band edges", "method": {"name": "r²SCAN with spin–orbit coupling", "program": "dft", "known_error": "In our tests on 11 semiconductors with no atom heavier than tellurium, r²SCAN's split-off energies were typically 5% under the measured ones (in Carrier and Wei, arXiv:cond-mat/0403409), while its gaps are usually too narrow, and its spin splittings have had only one test against measurement (Sakano et al., arXiv:1205.3005)."}, "notes": ["The bands, and so the gap, were made self-consistent with spin–orbit coupling, with no atom moved.", "The crystal has an inversion, which with time reversal keeps every level twofold, so no band's spins are split.", "Coordinates of k are in the reciprocal axes of the conventional cell.", "The remaining notes are on the crystal's structure and ground state.", "r²SCAN puts Cu's and Ag's filled d levels too high, so such a compound's gap is typically 1 to 2 eV too narrow, and can close."], "structure": {"cell": {"a": 14.215, "b": 7.367, "c": 4.847, "beta": 92.48}, "sites": [["Ag", "2a", 0, 0, 0], ["Ag", "4f", 0.25, 0.25, 0.5], ["Nb", "2d", 0, 0.5, 0.5], ["I", "4i", 0.1884, 0, 0.1261], ["F", "4i", 0.388, 0, 0.7033], ["F", "8j", 0.0544, 0.3149, 0.7315]], "relaxed_in": "r²SCAN", "starting_structure": "a calculated one from the Alexandria database"}, "values": {"r²SCAN_gap_without_the_coupling_eV": 2.5, "r²SCAN_gap_with_the_coupling_eV": 2.45, "valence_top_at": "zone-boundary point k = (1, 0, −0.5)", "conduction_bottom_at": "Γ", "valence_spin_splitting_meV": 0, "valence_spin_splitting_coefficient_α_eV_Å": 0, "conduction_spin_splitting_meV": 0, "conduction_spin_splitting_coefficient_α_eV_Å": 0}, "ground_state": {"method": "r²SCAN", "program": "dft", "energy_above_hull_meV_per_atom": 3, "magnetic_order": "none"}, "notes_on_the_results": {"notes": ["Without the coupling, neither edge is a threefold level that lies clear of the other bands, so no split-off energy is given."]}, "run_times": {"this_property": ["r²SCAN+SOC single point with band energies (12 atoms, 36 k-points, with a search for the band edges over many further k-points): 22 s on 16 vCPUs (Intel Xeon)."]}}